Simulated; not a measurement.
{"formula": "Cr5Rh", "space_group": "P4/mmm", "property": "plasma frequency and Fermi velocity", "method": {"name": "r²SCAN", "program": "The DFT code and BoltzTraP2 26.3.1", "known_error": "In our tests on 28 metals, its plasma frequencies missed the measured ones by 13% in the median and were mostly too high, most of all in the magnets Fe and FeSn, at 1.7 and 2.6 times the measured."}, "notes": ["BoltzTraP2 interpolated the bands from 576 irreducible k-points. The sums over the Fermi surface are at 300 K, without spin–orbit coupling. The plasma frequency is Drude's, unscreened. All electrons are taken to have one mean free path λ, which isn't calculated. Correlations that make electrons heavier are left out.", "These are the figures of the magnetic order that is given, and can change much with that order.", "The remaining notes are on the crystal's structure and ground state.", "r²SCAN puts the magnetic metals Cr, Fe and Co too low in energy beside many of their compounds, so one that has been made can seem unstable, most of all where that element is among its competing phases.", "r²SCAN can give a metal moments that are too large, or that the real one lacks, and can choose the wrong order.", "r²SCAN's large moments on Cr made several metals' volumes over 5% too large in our tests."], "values": {"plasma_frequency_eV": 3.29, "rms_fermi_velocity_1e5_m_per_s": 2.87, "resistivity_times_mean_free_path_1e-16_ohm_m2": 15.3, "lowest_plasma_frequency_eV": 2.49, "highest_plasma_frequency_eV": 3.63, "resistivity_times_mean_free_path_along_best_axis_1e-16_ohm_m2": 12.5, "resistivity_times_mean_free_path_along_worst_axis_1e-16_ohm_m2": 27.6, "spin_polarisation_of_current_percent": 27}, "structure": {"cell": {"a": 2.967, "c": 9.015}, "sites": [["Cr", "1a", 0, 0, 0], ["Cr", "2g", 0, 0, 0.3234], ["Cr", "2h", 0.5, 0.5, 0.1645], ["Rh", "1d", 0.5, 0.5, 0.5]], "relaxed_in": "r²SCAN", "starting_structure": "a calculated one from the Alexandria database"}, "ground_state": {"method": "r²SCAN", "program": "dft", "energy_above_hull_meV_per_atom": 79, "magnetic_order": "ferrimagnetic"}, "notes_on_the_results": {"notes": ["The plasma frequency is 3.63 eV in the ab plane and 2.49 along c, with a root mean square of 3.29.", "The resistivity times λ is 12.5 × 10⁻¹⁶ Ω m² in the ab plane and 27.6 along c, with a harmonic mean of 15.3.", "The mean plasma frequency is 2.62 eV for the majority spin and 2.00 eV for the minority spin, which add in squares. In these sums the two spins have 0.61 and 0.05 states per eV and atom, with root-mean-square velocities of 2.38 and 6.16 × 10⁵ m/s. With one relaxation time, the current's spin polarisation is 27%, in favour of the majority spin."]}, "run_times": {"this_property": ["r²SCAN single point with band energies (6 atoms, 1,152 k-points, bands at 105 k-points, spin-polarised): 27 s on 4 vCPUs (Intel Xeon).", "r²SCAN single point with band energies, 4 runs (6 atoms, 1,152 k-points, spin-polarised): from 13 s (bands at 320 k-points) to 21 s (bands at 234 k-points) on 16 vCPUs, summing to 67 s.", "BoltzTraP2, band interpolation and Boltzmann transport, 3 runs (6 atoms, 14 bands): from 10 s (105 irreducible k-points) to 15 s (576 irreducible k-points) on 4 vCPUs (Intel Xeon), summing to 37 s.", "Together these used 22 vCPU-minutes."]}}